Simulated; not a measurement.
{"material": "Fe(110) on Al₂O₃(0001) (corundum structure)", "family": "metal films on oxides and halides", "design": {"metal": "Fe(110)", "substrate": "Al2O3(0001)"}, "interface": "Fe(110) on Al₂O₃(0001) (corundum structure)", "metal_structure": "bcc", "model": "A clean film on a clean face, at 0 K. It is strained to a common cell with at least six of its atoms to a layer, and never to a smaller one or a multiple of that, even where the two lattices match, so it usually meets the face at many different sites. The work of adhesion is the work to part them, or twice the metal's surface energy if that is less. The contact angle follows from it by the Young–Dupré equation.", "method": "r²SCAN+rVV10 with PAW at 450 eV, in the DFT code. The learned potential PET-MAD searched for the face's reconstruction and the film's placing, and DFT relaxed the lowest that it found, with the ceramic's lower half held and the film's outer layers rigid. There is no dipole correction. Each material's crystal and surface energy, and an insulator's band edges, were calculated once beforehand, and aren't among this design's timed runs.", "check_against_measurements": {"summary": "The work of adhesion was compared with published wetting, mostly read at second hand (Harding 1970, Ogino 1973, Li 1992, Gladkikh 2015, and others). Nearly all is of liquid drops, whose works were divided by 0.78, the median ratio of the liquids' measured tensions to the calculated surface energies. On 46 pairs, changes were 0.73 J/m² off, against 0.84 for predicting none, but changes of substrate alone were no better than predicting none, and Fe, Co and Ni on silica came out about 1 J/m² too low. So the least change is supported only for a change of metal. A single contact angle, fitted to all pairs, does better, at 0.60. Pairs that reacted in the laboratory were left out, though some are allowed here, such as Ti on MgO. The angle was not scored, and the height and the barrier are unchecked. Three pairs that were found later, on Y₂O₃ and BaTiO₃, were missed by 0.4 to 0.6 J/m², and leave those figures nearly as they are. Only 16 of the listed crystals were compared, so the rest are unchecked, as are films of Sb, Bi and compounds.", "properties": {"work of adhesion": {"bar": "missed, with an error in a change of 0.73 J/m² where at most 0.45 was allowed, and 73% of signs right where 80% were needed", "least_change_taken_as_resolved": "0.8 J/m²"}}, "failed": {"a work of adhesion's change between two substrates": "an error in a change of 0.68 J/m², against a bar of 0.45 and 0.60 for predicting no change"}}, "warnings": ["PET-MAD has no spin and distorts iron films, so this placing is little better than random. A defect left in the film can lower the work by about 0.25 J/m².", "The pair was screened for reactions by a potential with no spin, which can miss this metal's."], "work_of_adhesion_J_per_m2": 1.67, "work_to_part_J_per_m2": 1.67, "work_to_part_before_sides_relax_J_per_m2": 2.24, "work_to_part_by_PET_MAD_J_per_m2": 1.8, "given_back_as_sides_relax_J_per_m2": {"film": 0.23, "ceramic": 0.33}, "contact_angle_degrees": 114, "metal_surface_energy_J_per_m2": 2.84, "ceramic_surface_energy_mean_of_both_faces_J_per_m2": 2.13, "first_layer_above_highest_ceramic_atom_angstrom": 1.95, "first_layer_to_nearest_ceramic_atom": {"Fe–Al": {"least_angstrom": 2.39, "mean_angstrom": 2.65, "film_atoms": 10, "film_atoms_near_the_least": 8, "near_means_within_angstrom": 0.35}, "Fe–O": {"least_angstrom": 2.27, "mean_angstrom": 2.54, "film_atoms": 10, "film_atoms_near_the_least": 7, "near_means_within_angstrom": 0.35}}, "in_the_top_angstrom_of_a_cell_of_the_bare_face": "1 Al and 3 O", "area_angstrom2": 58.7, "film_principal_strains": [0.0194, -0.0012], "angle_as_laid_between_film_shortest_in_plane_bond_and_face_shortest_repeat_degrees": 19.1, "k_mesh": [5, 2, 1], "electron_barrier_with_HSE06_edges_eV": 4.45, "ceramic_HSE06_gap_on_its_mesh_eV": 8.16, "barrier_range_over_the_middle_atoms_eV": 0.21, "barrier_definition": "The bulk's HSE06 conduction edge, lined up on the electrostatic potential at the slab's middle atoms, less the slab's r²SCAN+rVV10 Fermi level. The range is the span of those atoms' line-ups. That span is between single sites of a thin, relaxed slab, and isn't the mean's error. In 173 test designs the innermost atoms alone moved the mean by at most about 0.25 eV.", "bulk_HSE06_and_r2SCAN_edges_seconds_on_16_CPUs": 27, "structure_relaxed_by_PET_MAD": {"cell_angstrom": [[4.752, 0.0, 0.0], [2.376, 12.346, 0.0], [0.0, 0.0, 25.499]], "elements": ["Al", "Al", "Al", "O", "O", "O", "O", "O", "O", "O", "O", "O", "Al", "Al", "Al", "Al", "Al", "Al", "O", "O", "O", "O", "O", "O", "O", "O", "O", "Al", "Al", "Al", "Al", "Al", "Al", "O", "O", "O", "O", "O", "O", "O", "O", "O", "Al", "Al", "Al", "Al", "Al", "Al", "O", "O", "O", "O", "O", "O", "O", "O", "O", "Al", "Al", "Al", "Fe", "Fe", "Fe", "Fe", "Fe", "Fe", "Fe", "Fe", "Fe", "Fe", "Fe", "Fe", "Fe", "Fe", "Fe", "Fe", "Fe", "Fe", "Fe", "Fe", "Fe", "Fe", "Fe", "Fe", "Fe", "Fe", "Fe", "Fe", "Fe", "Fe", "Fe", "Fe", "Fe", "Fe", "Fe", "Fe", "Fe", "Fe", "Fe", "Fe"], "positions_angstrom": [[4.75, 2.741, 5.5], [2.374, 6.857, 5.5], [4.75, 10.972, 5.5], [3.876, 1.307, 5.658], [1.5, 5.422, 5.658], [3.876, 9.538, 5.658], [1.678, 2.702, 5.659], [4.054, 6.817, 5.659], [6.43, 10.933, 5.659], [1.569, 0.101, 5.658], [3.945, 4.216, 5.658], [6.321, 8.332, 5.658], [7.127, 12.344, 6.536], [2.374, 4.114, 6.536], [4.75, 8.229, 6.536], [2.375, 1.37, 6.803], [4.751, 5.486, 6.803], [2.375, 9.601, 6.803], [5.649, 12.342, 7.804], [0.897, 4.111, 7.804], [3.273, 8.226, 7.804], [3.118, 2.836, 7.804], [5.494, 6.952, 7.804], [3.118, 11.067, 7.804], [0.735, 1.281, 7.804], [3.111, 5.396, 7.804], [5.487, 9.512, 7.804], [4.752, 2.744, 8.661], [2.376, 6.859, 8.661], [4.752, 10.974, 8.661], [0.01, 0.001, 9.132], [2.367, 4.116, 9.128], [4.75, 8.226, 9.137], [1.47, 2.741, 10.009], [3.824, 6.855, 9.996], [6.254, 10.974, 10.001], [4.001, 4.019, 9.994], [1.636, 8.137, 10.006], [4.035, 12.253, 9.999], [4.018, 1.472, 9.991], [1.612, 5.577, 10.011], [4.035, 9.694, 10.008], [2.383, 1.368, 10.963], [4.706, 5.493, 10.956], [2.41, 9.599, 10.971], [4.737, 2.712, 11.24], [2.325, 6.869, 11.251], [4.812, 10.992, 11.237], [0.886, 1.418, 12.169], [3.191, 5.549, 12.149], [5.685, 9.705, 12.167], [3.144, 0.08, 12.137], [5.371, 4.134, 12.147], [3.042, 8.246, 12.186], [3.166, 2.651, 12.14], [5.481, 6.77, 12.159], [3.281, 10.848, 12.158], [7.202, 12.278, 12.665], [2.3, 4.107, 12.531], [4.742, 8.301, 12.722], [3.195, 2.794, 14.294], [0.939, 1.47, 14.359], [3.208, 0.411, 14.301], [3.124, 5.486, 14.27], [5.376, 3.984, 14.351], [4.541, 8.656, 14.996], [2.457, 8.07, 14.258], [5.443, 6.402, 14.321], [3.788, 11.055, 14.492], [6.154, 10.287, 14.316], [4.152, 1.772, 16.136], [2.076, 0.36, 16.187], [-0.211, -0.591, 16.027], [3.812, 4.232, 16.134], [1.75, 2.826, 16.136], [5.913, 7.589, 16.209], [3.514, 6.718, 16.122], [1.486, 5.249, 16.119], [5.049, 10.371, 16.306], [2.72, 9.418, 16.093], [3.278, 2.884, 17.981], [1.14, 1.649, 17.981], [3.753, 0.415, 17.981], [2.803, 5.353, 17.981], [5.416, 4.119, 17.981], [4.466, 9.057, 17.981], [2.328, 7.823, 17.981], [4.941, 6.588, 17.981], [3.991, 11.526, 17.981], [6.604, 10.292, 17.981], [4.585, 2.267, 19.999], [2.446, 1.032, 19.999], [0.308, -0.203, 19.999], [4.11, 4.736, 19.999], [1.971, 3.501, 19.999], [5.773, 8.44, 19.999], [3.634, 7.205, 19.999], [1.496, 5.971, 19.999], [5.298, 10.909, 19.999], [3.159, 9.674, 19.999]]}, "structure_relaxed_by_DFT": {"cell_angstrom": [[4.752, 0.0, 0.0], [2.376, 12.346, 0.0], [0.0, 0.0, 25.499]], "elements": ["Al", "Al", "Al", "O", "O", "O", "O", "O", "O", "O", "O", "O", "Al", "Al", "Al", "Al", "Al", "Al", "O", "O", "O", "O", "O", "O", "O", "O", "O", "Al", "Al", "Al", "Al", "Al", "Al", "O", "O", "O", "O", "O", "O", "O", "O", "O", "Al", "Al", "Al", "Al", "Al", "Al", "O", "O", "O", "O", "O", "O", "O", "O", "O", "Al", "Al", "Al", "Fe", "Fe", "Fe", "Fe", "Fe", "Fe", "Fe", "Fe", "Fe", "Fe", "Fe", "Fe", "Fe", "Fe", "Fe", "Fe", "Fe", "Fe", "Fe", "Fe", "Fe", "Fe", "Fe", "Fe", "Fe", "Fe", "Fe", "Fe", "Fe", "Fe", "Fe", "Fe", "Fe", "Fe", "Fe", "Fe", "Fe", "Fe", "Fe", "Fe"], "positions_angstrom": [[4.75, 2.741, 5.5], [2.374, 6.857, 5.5], [4.75, 10.972, 5.5], [3.876, 1.307, 5.658], [1.5, 5.422, 5.658], [3.876, 9.538, 5.658], [1.678, 2.702, 5.659], [4.054, 6.817, 5.659], [6.43, 10.933, 5.659], [1.569, 0.101, 5.658], [3.945, 4.216, 5.658], [6.321, 8.332, 5.658], [7.127, 12.344, 6.536], [2.374, 4.114, 6.536], [4.75, 8.229, 6.536], [2.375, 1.37, 6.803], [4.751, 5.486, 6.803], [2.375, 9.601, 6.803], [5.649, 12.342, 7.804], [0.897, 4.111, 7.804], [3.273, 8.226, 7.804], [3.118, 2.836, 7.804], [5.494, 6.952, 7.804], [3.118, 11.067, 7.804], [0.735, 1.281, 7.804], [3.111, 5.396, 7.804], [5.487, 9.512, 7.804], [4.752, 2.744, 8.661], [2.376, 6.859, 8.661], [4.752, 10.974, 8.661], [0.002, -0.003, 9.126], [2.373, 4.115, 9.13], [4.746, 8.22, 9.126], [1.479, 2.738, 10.0], [3.831, 6.856, 9.98], [6.231, 10.96, 9.98], [4.014, 4.01, 9.989], [1.628, 8.131, 9.985], [4.017, 12.245, 9.99], [4.024, 1.464, 9.995], [1.614, 5.578, 9.988], [4.019, 9.688, 10.001], [2.39, 1.366, 10.967], [4.724, 5.485, 10.964], [2.38, 9.585, 10.941], [4.758, 2.733, 11.242], [2.34, 6.848, 11.231], [4.764, 10.971, 11.23], [0.898, 1.431, 12.162], [3.222, 5.542, 12.103], [5.649, 9.673, 12.154], [3.096, 0.033, 12.102], [5.433, 4.139, 12.159], [3.03, 8.25, 12.141], [3.192, 2.634, 12.154], [5.511, 6.765, 12.146], [3.198, 10.861, 12.145], [7.134, 12.338, 12.574], [2.373, 4.116, 12.573], [4.71, 8.252, 12.629], [3.23, 2.618, 14.508], [1.047, 1.395, 14.489], [3.602, 0.129, 14.748], [2.83, 5.121, 14.79], [5.402, 3.89, 14.517], [4.516, 8.784, 14.956], [2.412, 7.648, 14.473], [5.036, 6.365, 14.493], [3.856, 11.212, 14.565], [6.446, 10.032, 14.246], [4.517, 1.98, 16.562], [2.344, 0.777, 16.607], [0.249, -0.49, 16.575], [4.106, 4.426, 16.597], [1.924, 3.231, 16.569], [5.802, 8.111, 16.647], [3.607, 6.926, 16.584], [1.438, 5.7, 16.584], [5.234, 10.637, 16.582], [3.045, 9.44, 16.619], [3.222, 2.604, 18.592], [1.084, 1.369, 18.592], [3.698, 0.134, 18.592], [2.747, 5.073, 18.592], [5.361, 3.838, 18.592], [4.41, 8.777, 18.592], [2.272, 7.542, 18.592], [4.886, 6.308, 18.592], [3.935, 11.246, 18.592], [6.549, 10.012, 18.592], [4.529, 1.986, 20.611], [2.391, 0.752, 20.611], [0.252, -0.483, 20.611], [4.054, 4.456, 20.611], [1.916, 3.221, 20.611], [5.717, 8.16, 20.611], [3.579, 6.925, 20.611], [1.44, 5.69, 20.611], [5.242, 10.629, 20.611], [3.104, 9.394, 20.611]]}, "notes_on_the_results": {"warnings": ["The ceramic's top, from which the height is taken, is at its highest Al, and 0.35 Å above the bare face's. Of the atoms in its outer 1 Å, 3 of 3 Al have risen by 0.29 to 0.35 Å. The rest have kept their heights within 0.1 Å."]}, "run_times": ["search of a film's placings with PET-MAD (100 atoms): 119 s on 16 vCPUs (AMD EPYC).", "r²SCAN+rVV10 relaxation of a slab, 7 runs (40 to 100 atoms): 46 to 925 s each on 16 vCPUs (AMD EPYC).", "r²SCAN+rVV10 levels of a slab (100 atoms): 90 s on 16 vCPUs (AMD EPYC)."]}